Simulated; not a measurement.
{"guest": "N", "face": "ScSi(010)", "about": "N in place of Si, from the face inwards. That bears on whether it gathers at the face of a growing film of ScSi, or is buried in it. The face was cut from the crystal with a = 3.98, b = 9.87, c = 3.66 Å, with Sc outermost.", "method": "Plane-wave PAW DFT in VASP 6.6.1, with its usual datasets at 450 eV. rev-vdW-DF2 made the structures, from the proposals of the learned potential PET-MAD. RPBE, BEEF-vdW and r²SCAN+rVV10 are single points on those, with all lengths scaled to each one's own lattice. The face is an ideal one, in a small cell with no other defect, and energies are electronic unless they say otherwise. The slab is Sc24Si24, 12.5 Å thick with its lowest 16 atoms held, in a cell of 0.58 nm² by 26.1 Å. Its k-mesh is 3×3 for structures and 4×4 shifted for energies, which are extrapolated from a Gaussian smearing of 0.2 eV, and have a dipole correction. The slab's runs have no spin, and each state was tested for a magnet from one start in rev-vdW-DF2. Against rev-vdW-DF2's, lengths are +1.2% in RPBE, +0.1% in BEEF-vdW, +0.2% in r²SCAN+rVV10. The guest is counted from NH3 less 3/2 H2, in the gas, and the atom that it replaces from solid Si, which needn't be in equilibrium with this compound.", "search": "One Si atom was replaced in each of 3 of its planes. At each site, PET-MAD relaxed 32 starts up to 1.5 Å off the site, and DFT the lowest one or two that stayed within 2.4 Å of it and left the other atoms on theirs. Any structure in which whole planes of the film had slid was set aside, even if lower, since these values are for the unfaulted film. The guest may be lower between the atoms, on top of the face, or where a neighbour has filled the site, none of which is sought here, and nor is any barrier.", "known_errors": ["Our check against measurements, mostly quoted ones, had only lone atoms in pure metals, with no halogen and only two on a lattice site. It added the interstitials' zero-point energies. For the deepest H's energy against the enthalpy of solution in the bulk, in 14 cases (H), rev-vdW-DF2 was off by a mean 0.11 eV (24% of their mean size), and by 21% in the changes between them, which met our mark. The first figure is 42% in RPBE, 52% in BEEF-vdW and 23% in r²SCAN+rVV10. For the face's state against the deepest, beside the enthalpy of segregation, in 15 cases (C, S, Si and H), rev-vdW-DF2 was off by a mean 0.29 eV (23% of their mean size), and by 56% in the changes between them, which missed our mark. The first figure is 25% in RPBE, 25% in BEEF-vdW and 30% in r²SCAN+rVV10. Those on a lattice site were off by 0.70 eV (50%) and 0.75 eV (79%), against measurements that we had marked beforehand as weak.", "In random samples, the differences between a case's states and tops moved by a mean 0.01 eV (1% of their mean size) and at most 0.10 eV, in 174 cases, with two more k-points each way in rev-vdW-DF2. Lone atoms' formation energies then moved by a mean 0.01 eV (1% of their mean size) and at most 0.14 eV, in 171 cases. The Bader charges' grid wasn't tested.", "Our DFT code, a second code with its own datasets, differed on the energies between states and tops by a mean 0.02 eV (1% of their mean size) and at most 0.14 eV, in 122 cases, and in r²SCAN+rVV10 by a mean 0.02 eV (1% of their mean size) and at most 0.15 eV, in 122 cases. It didn't repeat the formation energies.", "On lattice sites, a larger slab moved those differences in rev-vdW-DF2 by a mean 0.11 eV (13% of their mean size) and at most 0.53 eV, in 18 cases, and the formation energies by a mean 0.09 eV (5% of their mean size) and at most 0.59 eV, in 20 cases.", "Between the atoms, a larger slab moved those differences in rev-vdW-DF2 by a mean 0.08 eV (4% of their mean size) and at most 0.37 eV, in 9 cases, and the formation energies by a mean 0.05 eV (4% of their mean size) and at most 0.20 eV, in 9 cases.", "With three times the starts, on the same potential, 1 of 119 states and 1 of 15 tops were new or over 0.05 eV lower."], "sites": [{"site_under_the_outermost_atoms_Å": 0.4, "the_guest_lies": "beside or over the vacancy, rather than in it", "formation_energy_eV": {"rev-vdW-DF2": 1.02, "RPBE": 1.37, "BEEF-vdW": 1.1, "r²SCAN+rVV10": 1.22, "range": "0.35 eV, 30% of their mean size", "signs": "agree"}, "energy_over_that_at_5.4_Å_eV": {"rev-vdW-DF2": -0.54, "RPBE": -0.71, "BEEF-vdW": -0.68, "r²SCAN+rVV10": -0.55, "range": "0.17 eV, 27% of their mean size", "signs": "agree"}, "in_rev-vdW-DF2": {"move_off_the_site_Å": 1.47, "height_over_the_clean_face's_outermost_atoms_Å": 0.78, "nearest_neighbours_Å": {"Sc": [1.99, 2.03, 2.03]}, "bader_charge_e": -1.63, "largest_move_of_a_film_atom_Å": 1.46, "it_and_its_neighbours_Å": "N 0.00 0.00 0.78; Sc -1.77 -0.64 0.13; Sc 0.91 1.70 0.16; Sc 1.15 -1.53 0.10"}}, {"site_under_the_outermost_atoms_Å": 2.1, "the_guest_lies": "in the site", "formation_energy_eV": {"rev-vdW-DF2": 1.18, "RPBE": 1.75, "BEEF-vdW": 1.4, "r²SCAN+rVV10": 1.36, "range": "0.57 eV, 40% of their mean size", "signs": "agree"}, "energy_over_that_at_5.4_Å_eV": {"rev-vdW-DF2": -0.38, "RPBE": -0.33, "BEEF-vdW": -0.38, "r²SCAN+rVV10": -0.41, "range": "0.08 eV, 21% of their mean size", "signs": "agree"}, "in_rev-vdW-DF2": {"move_off_the_site_Å": 0.74, "height_over_the_clean_face's_outermost_atoms_Å": -2.82, "nearest_neighbours_Å": {"Sc": [2.06, 2.34, 2.34, 2.34, 2.34]}, "bader_charge_e": -1.73, "largest_move_of_a_film_atom_Å": 0.37, "it_and_its_neighbours_Å": "N 0.00 0.00 -2.82; Sc 0.00 0.00 -4.88; Sc 1.69 1.61 -2.62; Sc 1.69 -1.61 -2.62; Sc -1.69 1.61 -2.62; Sc -1.69 -1.61 -2.62"}}, {"site_under_the_outermost_atoms_Å": 5.4, "the_guest_lies": "beside or over the vacancy, rather than in it", "formation_energy_eV": {"rev-vdW-DF2": 1.56, "RPBE": 2.08, "BEEF-vdW": 1.78, "r²SCAN+rVV10": 1.77, "range": "0.52 eV, 29% of their mean size", "signs": "agree"}, "in_rev-vdW-DF2": {"move_off_the_site_Å": 0.86, "height_over_the_clean_face's_outermost_atoms_Å": -4.53, "nearest_neighbours_Å": {"Sc": [2.06, 2.32, 2.33, 2.33, 2.34]}, "bader_charge_e": -1.73, "largest_move_of_a_film_atom_Å": 0.39, "it_and_its_neighbours_Å": "N 0.00 0.00 -4.53; Sc 0.00 -0.01 -2.47; Sc -1.68 1.59 -4.76; Sc 1.68 1.59 -4.76; Sc -1.68 -1.60 -4.76; Sc 1.69 -1.61 -4.76"}}], "doubts": ["Some of these results are doubtful; see the notes after them."], "notes_on_the_results": {"doubts": ["The state at 0.4 Å may be a magnet, as its test with spin gave no usable energy.", "The state at 0.4 Å has one of the film's atoms 1.5 Å off its site, so its energy includes that rearrangement.", "The state at 2.1 Å may be a magnet, as its test with spin gave no usable energy."]}, "run_times": ["rev-vdW-DF2 single points on a crystal at several volumes in VASP, 2 runs (2 to 4 atoms): 395 to 665 s each on 16 vCPUs (AMD EPYC).", "RPBE single points on a crystal at several volumes in VASP, 2 runs (2 to 4 atoms): 23 to 237 s each on 16 vCPUs (AMD EPYC).", "BEEF-vdW single points on a crystal at several volumes in VASP, 2 runs (2 to 4 atoms): 395 to 801 s each on 16 vCPUs (AMD EPYC, Intel Xeon).", "r²SCAN+rVV10 single points on a crystal at several volumes in VASP, 2 runs (2 to 4 atoms): 367 to 716 s each on 16 vCPUs (AMD EPYC, Intel Xeon).", "a search with the learned potential PET-MAD, 4 runs (48 atoms): 37 to 62 s each on 16 vCPUs (AMD EPYC, Intel Xeon).", "rev-vdW-DF2 relaxation of a slab in VASP, with the learned potential PET-MAD choosing the steps, 7 runs (48 atoms): 479 to 1,025 s each on 16 vCPUs (AMD EPYC, Intel Xeon).", "rev-vdW-DF2 single point on a slab in VASP, with Bader's charges by critic2, 9 runs (48 atoms): 323 to 1,217 s each on 16 vCPUs (AMD EPYC, Intel Xeon).", "RPBE, BEEF-vdW and r²SCAN+rVV10 single points on a slab in VASP, 4 runs (48 atoms): 854 to 1,535 s each on 16 vCPUs (AMD EPYC, Intel Xeon).", "rev-vdW-DF2 test for spin in VASP, 4 runs (48 atoms): 1,075 to 1,720 s each on 16 vCPUs (AMD EPYC, Intel Xeon).", "rev-vdW-DF2 relaxation of a molecule, and its single points in four functionals, in VASP, 2 runs (2 to 4 atoms): 132 to 197 s each on 16 vCPUs (AMD EPYC, Intel Xeon)."]}